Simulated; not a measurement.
{"formula": "Sr8AlRh3O16", "space_group": "I-42m", "property": "electric field gradients and quadrupole couplings", "method": {"name": "r²SCAN", "program": "dft", "known_error": "In our tests on 74 crystals, none a known magnet or with a U, 83 quadrupole couplings lay typically 10% from the measured ones, but small ones can be far off, and in four salts with nearly degenerate d orbitals Fe's Mössbauer splittings were mostly 1.6 to 3 times too large."}, "notes": ["The gradients are for atoms at rest. Vzz is the tensor's principal value of largest size. A coupling is the size of eQVzz/h, for the isotope's tabulated quadrupole moment Q (Stone, IAEA, INDC(NDS)-0833, 2021). A site's number counts its element's sites in the structure's order.", "The remaining notes are on the crystal's structure and ground state.", "Without a U, r²SCAN can turn an insulating oxide or halide with moments into a metal.", "r²SCAN can give a metal moments that are too large, or that the real one lacks, and can choose the wrong order."], "caution": "Some of these results are doubtful; see the notes after them.", "structure": {"cell": {"a": 5.439, "c": 25.422}, "sites": [["Sr", "4e", 0, 0, 0.1731], ["Sr", "4e", 0, 0, 0.3247], ["Sr", "8h", 0, 0.5, 0.0706], ["Al", "2a", 0, 0, 0], ["Rh", "2b", 0, 0, 0.5], ["Rh", "4d", 0, 0.5, 0.25], ["O", "4e", 0, 0, 0.0757], ["O", "4e", 0, 0, 0.4212], ["O", "8h", 0, 0.5, 0.169], ["O", "8i", 0.2013, 0.2013, 0.2495], ["O", "8i", 0.2471, 0.2471, 0]], "relaxed_in": "r²SCAN", "starting_structure": "a guess, made by putting other elements into another crystal's structure, and relaxing or resizing it with learned potentials"}, "values": {"sites": {"Sr1": {"Vzz_1e21_V_per_m2": -7.1, "asymmetry": 0.79, "isotope": "87Sr", "quadrupole_coupling_size_MHz": 52.4, "highest_NQR_line_MHz": 8.27}, "Sr2": {"Vzz_1e21_V_per_m2": -5.81, "asymmetry": 0.96, "isotope": "87Sr", "quadrupole_coupling_size_MHz": 42.9, "highest_NQR_line_MHz": 6.58}, "Sr3": {"Vzz_1e21_V_per_m2": 2.56, "asymmetry": 0.31, "isotope": "87Sr", "quadrupole_coupling_size_MHz": 18.9, "highest_NQR_line_MHz": 3.12}, "Al": {"Vzz_1e21_V_per_m2": -1.89, "asymmetry": 0.34, "Vzz_axis": "along c (towards a neighbouring O)", "isotope": "27Al", "quadrupole_coupling_size_MHz": 6.7, "highest_NQR_line_MHz": 1.97}, "Rh1": {"Vzz_1e21_V_per_m2": -10.2, "asymmetry": 0.11}, "Rh2": {"Vzz_1e21_V_per_m2": 3.21, "asymmetry": 0.1}, "O1": {"Vzz_1e21_V_per_m2": 0.76, "asymmetry": 0.81, "isotope": "17O", "quadrupole_coupling_size_MHz": 0.47, "highest_NQR_line_MHz": 0.128}, "O2": {"Vzz_1e21_V_per_m2": 8.37, "asymmetry": 0.22, "isotope": "17O", "quadrupole_coupling_size_MHz": 5.18, "highest_NQR_line_MHz": 1.54}, "O3": {"Vzz_1e21_V_per_m2": 9.23, "asymmetry": 0.03, "isotope": "17O", "quadrupole_coupling_size_MHz": 5.71, "highest_NQR_line_MHz": 1.71}, "O4": {"Vzz_1e21_V_per_m2": 12.3, "asymmetry": 0.17, "isotope": "17O", "quadrupole_coupling_size_MHz": 7.61, "highest_NQR_line_MHz": 2.27}, "O5": {"Vzz_1e21_V_per_m2": 9.57, "asymmetry": 0.04, "isotope": "17O", "quadrupole_coupling_size_MHz": 5.93, "highest_NQR_line_MHz": 1.78}}}, "ground_state": {"method": "r²SCAN", "program": "dft", "energy_above_hull_meV_per_atom": 0, "magnetic_order": "antiferromagnetic", "kind_of_order_is_decided_in_this_method": false}, "notes_on_the_results": {"notes": ["By Löwdin's projections, Al's p orbital along the axis of Vzz holds 0.46 electrons, and the two across it 0.44 each on average. These counts move charge from anions to cations, so they compare only between sites with like neighbours, and to about 0.03 electron. In our tests an imbalance of under 0.2 electron followed the gradient poorly.", "At Sr1, Sr2, Sr3, Rh1, Rh2, O1, O2, O3, O4 and O5, a coarser mesh of k-points may change the gradient by up to a quarter, or by 0.04 × 10²¹ V/m² where it is small.", "The gradients are those of the magnetic state, whose order, uneven filling of the orbitals or slight distortion can give a site a gradient or an asymmetry that the structure's symmetry forbids. Where it makes a site's atoms differ, the largest is given. Vzz runs from −5.81 to +5.79 at Sr2 and from +8.31 to +9.57 at O5. An NQR line leaves out the hyperfine field of that order, which would split it.", "Where the asymmetry is near 1, Vzz's sign and axis say little.", "The remaining notes are on the crystal's structure and ground state.", "The magnetic order is undecided, since the lowest states are too close to rank with confidence.", "In its magnetic order, a distortion strains the crystal by up to 0.3% and shifts atoms by up to 0.01 Å, which is averaged out in the structure that is given.", "The ground state leaves out spin–orbit coupling, which is strong on Rh, and can change or remove the moments, and with them the order and any gap."]}, "run_times": {"this_property": ["r²SCAN single point with electric field gradients, 2 runs (56 atoms, spin-polarised): 6.6 min (72 k-points) and 11 min (128 k-points) on 16 vCPUs (AMD EPYC).", "r²SCAN single point (56 atoms, 196 k-points, spin-polarised): 21 min on 16 vCPUs (AMD EPYC).", "Together these used 10 vCPU-hours."]}}